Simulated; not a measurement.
{"formula": "Cd2Sn2SbAs3", "space_group": "C2", "property": "pair of antisites", "of": {"defect": "As and Sb on each other's sites", "charge": 0}, "method": {"name": "r²SCAN+rVV10 supercell, relaxed in a fixed cell", "program": "dft", "known_error": "It wasn't checked against measurement; in our tests larger cells changed it by up to 0.52 eV, and may change it by more where the two atoms aren't neighbours or leave their sites."}, "notes": ["Two nearby atoms of unlike elements, from among As, Cd, Sb and Sn, were exchanged in a supercell of 48 atoms that repeats every 11.6 Å, and all atoms were relaxed in the fixed cell.", "An element's sites are numbered in the order in which the structure lists them.", "The values leave out spin–orbit coupling."], "caution": "The crystal's structure or ground state is in some doubt; see the notes after the results.", "structure": {"cell": {"a": 13.642, "b": 6.202, "c": 6.239, "beta": 116.67}, "sites": [["Cd", "4c", 0.1316, 0, 0.8689], ["Sn", "4c", 0.1278, 0.4765, 0.3875], ["Sb", "2a", 0, 0.7406, 0], ["As", "2b", 0, 0.2362, 0.5], ["As", "4c", 0.2498, 0.7349, 0.7432]], "relaxed_in": "r²SCAN+rVV10", "starting_structure": "a calculated one from the Open Quantum Materials Database"}, "values": {"energy_to_exchange_two_nearby_atoms_eV": -0.04}, "ground_state": {"method": "r²SCAN+rVV10", "program": "dft", "energy_above_hull_meV_per_atom": 11, "magnetic_order": "none"}, "notes_on_the_results": {"notes": ["The cheapest pair is As2–Sb (4.37 Å), whose exchange takes −0.04 eV. Since that is below zero, the crystal is lower with some atoms exchanged than in this order.", "The mean distance to the atoms that were nearest to each site goes from 2.65 to 2.80 Å with Sb on As2's site (2 Cd and 2 Sn) and from 2.79 to 2.64 Å with As on Sb's site (2 Cd and 2 Sn).", "A learned potential (PET-OMat) gave DFT its first guesses, and found no other low minimum by pushing the atoms around this pair, leaving aside any in which it goes back. Also relaxed: As2–Sb (4.35 Å), at the same energy; As2–Sb (4.32 Å), 0.01 eV higher; As1–Sb (4.38 Å), 0.09 eV higher; As1–Sb (4.42 Å), 0.10 eV higher; Cd–Sn (4.60 Å), 0.70 eV higher; Cd–Sn (4.40 Å), 0.71 eV higher; Cd–Sn (4.33 Å), 0.72 eV higher; Cd–Sn (4.20 Å), 0.72 eV higher; Cd–Sn (4.25 Å), 0.73 eV higher; Cd–Sn (4.53 Å), 0.73 eV higher; Cd–Sn (4.32 Å), 0.75 eV higher; Sb–Sn (2.79 Å), 1.19 eV higher. Part of that comparison is only on the relaxation's coarser k-points. Further pairs were relaxed only with that potential, which puts As2–Sn (2.63 Å), As1–Sn (2.62 Å), Cd–Sb (2.79 Å) and 2 more higher, though it can misrank them.", "The remaining notes are on the crystal's structure and ground state.", "The ground state's bands, in r²SCAN+rVV10, touch or overlap only slightly, and that functional can close a real gap."]}, "run_times": {"this_property": ["The learned potential PET-OMat, relaxations of a supercell with an antisite pair (48 atoms, 18 defect positions): 37 s on 16 vCPUs (AMD EPYC).", "r²SCAN+rVV10 relaxation in a fixed cell, 14 runs (48 atoms, 18 k-points): from 80 s to 2.3 min (both of those: 5 steps) on 16 vCPUs (AMD EPYC), summing to 23 min.", "r²SCAN+rVV10 single point, 6 runs: from 22 s (8 atoms, 750 k-points) to 5.7 min (48 atoms, 5×5×5 k-mesh) on 16 vCPUs (AMD EPYC), summing to 25 min.", "r²SCAN+rVV10 single point (8 atoms, 108 k-points): 25 s on 4 vCPUs (AMD EPYC).", "Together these used 13 vCPU-hours.", "Its runs, timed or not, include those on the perfect crystal."]}}